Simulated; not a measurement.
{"formula": "Cs4Np3O10", "space_group": "I4/mmm", "property": "Mössbauer parameters", "of": {"nucleus": "237Np"}, "method": {"name": "r²SCAN", "program": "dft", "known_error": "In our tests its isomer shifts missed 6 measured ones by 6 mm/s on average, of a range of 92."}, "notes": ["The parameters are for atoms at rest. They are calculated with harder PAW data than usual. Velocities are for the γ ray of 59.54 keV. They are calculated without the U, on the structure and in the magnetic order that r²SCAN+U gave. The coupling is eQVzz, for the ground level's tabulated quadrupole moment Q of +3886 mb (Stone, IAEA, INDC(NDS)-0833, 2021). A site's number counts its element's sites in the structure's order.", "The isomer shift is against NpAl₂, from the density at the nucleus by a straight line that is fitted to the measured shifts of 6 sites. So few sites, of which only one is in a metal, make the known error itself unsure. The one of Np(VI) was missed by 16 mm/s when it was left out of the fit. We haven't compared this nucleus's calculated couplings with measured ones.", "Spin–orbit coupling is left out, which can move the gradients at and beside Np. In our tests it moved some heavy elements' by next to nothing, and Bi's in Bi₂Se₃ by over half.", "The gradients are those of the magnetic state, whose order, uneven filling of the orbitals or slight distortion can give a site a gradient or an asymmetry that the structure's symmetry forbids.", "The remaining notes are on the crystal's structure and ground state.", "The ground state's moments on neptunium are the spins alone, without the orbital moments that spin–orbit coupling brings. The real moments on neptunium, and their order, may be quite different, or they may vanish.", "The ground state's band edges weren't searched for again with spin–orbit coupling, so its gap with that may be too wide. The ground state's two gaps alone don't show whether spin–orbit coupling has inverted the bands.", "With spin–orbit coupling a gap in r²SCAN+U is usually too narrow, unless the bands are inverted, so it needn't be nearer the real one than the gap without.", "r²SCAN+U can choose the wrong magnetic order, or give one to a crystal that really has none."], "caution": "Some of these results are doubtful; see the notes after them.", "structure": {"cell": {"a": 4.386, "c": 32.835}, "sites": [["Cs", "4e", 0, 0, 0.2934], ["Cs", "4e", 0, 0, 0.432], ["Np", "2a", 0, 0, 0], ["Np", "4e", 0, 0, 0.136], ["O", "4c", 0, 0.5, 0], ["O", "4e", 0, 0, 0.077], ["O", "4e", 0, 0, 0.1937], ["O", "8g", 0, 0.5, 0.1376]], "relaxed_in": "r²SCAN+U (U = 1 eV on Np)", "starting_structure": "a guess, made by putting other elements into a known structure and scaling its cell"}, "values": {"sites": {"Np1": {"isomer_shift_mm_per_s": -4, "quadrupole_coupling_mm_per_s": null}, "Np2": {"isomer_shift_mm_per_s": -56, "quadrupole_coupling_mm_per_s": null}}, "mean_isomer_shift_mm_per_s": -39}, "ground_state": {"method": "r²SCAN+U", "program": "dft", "energy_above_hull_meV_per_atom": 70, "magnetic_order": "antiferromagnetic"}, "notes_on_the_results": {"notes": ["At Np1 the calculation gives a quadrupole coupling eQVzz of +122.39 mm/s, from Vzz = +62.5 along c and η = 0, with Vzz in 10²¹ V/m².", "At Np2 the calculation gives a quadrupole coupling eQVzz of +67.80 mm/s, from Vzz = +34.7 along c (towards a neighbouring O) and η = 0, with Vzz in 10²¹ V/m².", "No quadrupole coupling is given as a value, since the f shell may be partly filled, and this calculation can't be relied on for which of its orbitals are filled.", "No hyperfine field is given, since at Np it usually comes mostly from the 5f electrons' orbital moment, which needs spin–orbit coupling.", "By the DFT code in r²SCAN the crystal is a metal, with moments of up to 2.55 μB, so these values are of another state than the DFT code's in r²SCAN+U.", "The remaining notes are on the crystal's structure and ground state.", "The electrons with a U may settle in several states, and this is the lowest that a search found in this cell."]}, "run_times": {"this_property": ["r²SCAN single point, 3 runs (34 atoms, spin-polarised): from 57 s (20 k-points) to 4.2 min (160 k-points) on 16 vCPUs (Intel Xeon), summing to 6.7 min.", "r²SCAN single point with electric field gradients, 2 runs (34 atoms, spin-polarised, 800 eV cutoff): 8.1 min (100 k-points) and 26 min (243 k-points) on 16 vCPUs (Intel Xeon).", "Together these used 11 vCPU-hours."]}}